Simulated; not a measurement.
{"material": "Si₀.₀₉₃₇₅Ge₀.₉₀₆₂₅/In₀.₄₃₇₅Al₀.₅₆₂₅P on Ge(110)", "family": "junctions between semiconductors of different families", "design": {"substrate": "Ge", "face": "110", "first": "Si0.09375Ge0.90625", "second": "In0.4375Al0.5625P"}, "junction": "Si₀.₀₉₃₇₅Ge₀.₉₀₆₂₅/In₀.₄₃₇₅Al₀.₅₆₂₅P on Ge(110)", "substrate": "Ge", "face": "110", "method": "VASP 6.6.1. Each layer is strained to the substrate's lattice and relaxed in r²SCAN+rVV10. Its band edges are HSE06's, plus the shift that spin–orbit coupling gives the valence edge in r²SCAN. A superlattice of the two, relaxed in r²SCAN, lines them up. An alloy's conduction edge is the centre of its lowest unfolded valley. In both layers, high levels have a lower weight in that centre, which falls to nothing between 1.2 and 1.6 eV above the mean energy of the lower half of the valley's weight. In both layers, the small cell gives only each valley's mean over its equivalent points, which is split as the same strain splits it in the parent crystals, by their HSE06 runs. A parent with no gap, or with no run under this sign of strain, takes a similar crystal's splitting. In group IV, X keeps the small cell's own splitting. An alloy's valence edge comes from the centre of its cell's three top levels, split again by the standard three-band formula, with its parents' calculated splitting under this strain and the cell's own strength of spin–orbit coupling.", "check_against_measurements": {"summary": "Against 14 measured junctions between families, the barrier for holes missed by 0.38 eV on average and by up to 0.75. Ten have germanium or its tin alloy as one side, six of them from one laboratory, and all ten steps came out too large in size. Only two join a III–V to a II–VI, and both came out about 0.2 eV too small. The other two, with silicon and copper chloride, came out 0.6 eV too small, and silicon-rich layers were left out of these rules after that was seen. Ten were measured on (001), where the offset depends on the interface's make-up, and all were calculated on (110). Barriers for electrons missed by 0.34 on average, their changes were no better than predicting none, and the gaps weren't scored.", "properties": {"barrier for holes": {"bar": "missed, with values 0.38 eV off on average against a bar of 0.34, though its error in a change is 0.17 where predicting no change has 0.49", "least_change_taken_as_resolved": "0.65 eV"}}, "failed": {"barrier for electrons": "an error in a change of 0.34 eV, against a bar of 0.17 and 0.33 for predicting no change"}}, "limits": "The atoms are at rest and the interfaces abrupt. Each layer is taken as coherent and uniform, whether or not it could be grown so. This method's gaps are mostly too small, by up to about 0.3 eV in cubic III–V compounds, 0.5 in cubic II–VI ones and 0.9 in ZnO, so it can close a narrow gap that is really open. Real interfaces between families mix and dope each other, which is left out. Against the centre of the top levels in cells of 256 atoms, in r²SCAN without spin–orbit coupling, an alloy's valence edge was mostly within 0.04 eV, but up to 0.12 too low in alloys of very unlike anions, whose highest, partly localised level lay up to 0.18 above it. The small cell also mixes the valleys, so the conduction edge can lie 0.3 eV or more above the cell's lowest level, and is then uncertain by about 0.1. The check against measurements was made without the lower weight of high levels or the parents' splitting of the valleys, so it doesn't test those steps.", "definition": "A barrier is the step in energy that a carrier meets in passing from the first layer into the second, as the mean of the superlattice's two interfaces. For electrons it is the second layer's conduction edge less the first's, and for holes the first layer's valence edge less the second's.", "barriers_eV": {"HSE06": {"electrons": 0.156, "holes": 1.294}, "HSE06 with spin–orbit coupling": {"electrons": 0.156, "holes": 1.345}}, "alignment_as_calculated": "of type I, with both carriers in the first layer, though its smaller barrier is near enough to zero for the method's error to change the type", "first_layer": {"material": "Si0.09375Ge0.90625", "cell": "one special quasirandom structure of 32 atoms", "unstrained_a_by_Vegards_law_A": 5.63, "mean_strain_in_plane_percent": 0.36, "strain_along_growth_axis_percent": -0.21, "mean_tensile_stress_in_plane_GPa": 0.7, "mean_bond_lengths_A": {"Ge–Ge": 2.449, "Si–Ge": 2.413, "Si–Si": 2.373}, "band_gap_eV": {"HSE06": 0.837, "HSE06 with spin–orbit coupling": 0.761}, "HSE06_valleys_above_conduction_edge_eV": {"L": [0.0, 0.0, 0.05, 0.05], "Δ": [0.17, 0.17, 0.19], "Γ": [0.25], "X": [0.31, 0.33, 0.3]}, "splitting_of_top_two_valence_bands_from_its_parents_under_this_strain_eV": 0.029, "small_cells_own_highest_level_above_the_valence_edge_eV": 0.006, "structure_before_relaxing": {"cell_A": [[7.99, 0.0, 0.0], [0.0, 11.3, 0.0], [0.0, 0.0, 7.945]], "symbols": ["Si", "Si", "Ge", "Ge", "Ge", "Ge", "Si", "Ge", "Ge", "Ge", "Ge", "Ge", "Ge", "Ge", "Ge", "Ge", "Ge", "Ge", "Ge", "Ge", "Ge", "Ge", "Ge", "Ge", "Ge", "Ge", "Ge", "Ge", "Ge", "Ge", "Ge", "Ge"], "positions_A": [[0.0, 0.0, 0.993], [0.0, 1.412, 2.979], [1.998, 2.825, 2.979], [1.998, 4.238, 0.993], [0.0, 0.0, 4.966], [0.0, 1.412, 6.952], [1.998, 2.825, 6.952], [1.998, 4.238, 4.966], [0.0, 5.65, 0.993], [0.0, 7.062, 2.979], [1.998, 8.475, 2.979], [1.998, 9.888, 0.993], [0.0, 5.65, 4.966], [0.0, 7.062, 6.952], [1.998, 8.475, 6.952], [1.998, 9.888, 4.966], [3.995, 0.0, 0.993], [3.995, 1.412, 2.979], [5.993, 2.825, 2.979], [5.993, 4.238, 0.993], [3.995, 0.0, 4.966], [3.995, 1.412, 6.952], [5.993, 2.825, 6.952], [5.993, 4.238, 4.966], [3.995, 5.65, 0.993], [3.995, 7.062, 2.979], [5.993, 8.475, 2.979], [5.993, 9.888, 0.993], [3.995, 5.65, 4.966], [3.995, 7.062, 6.952], [5.993, 8.475, 6.952], [5.993, 9.888, 4.966]]}, "structure_after_relaxing": {"cell_A": [[7.99, 0.0, 0.0], [0.0, 11.3, 0.0], [0.0, 0.0, 7.946]], "symbols": ["Si", "Si", "Ge", "Ge", "Ge", "Ge", "Si", "Ge", "Ge", "Ge", "Ge", "Ge", "Ge", "Ge", "Ge", "Ge", "Ge", "Ge", "Ge", "Ge", "Ge", "Ge", "Ge", "Ge", "Ge", "Ge", "Ge", "Ge", "Ge", "Ge", "Ge", "Ge"], "positions_A": [[0.004, 0.025, 1.015], [0.001, 1.393, 2.954], [1.967, 2.795, 2.975], [1.994, 4.211, 0.97], [0.004, 0.026, 4.944], [0.027, 1.415, 6.98], [1.993, 2.818, 6.956], [1.989, 4.205, 4.988], [0.005, 5.642, 0.989], [0.005, 7.058, 2.98], [1.993, 8.479, 2.976], [1.966, 9.918, 0.998], [0.005, 5.641, 4.97], [-0.0, 7.065, 6.952], [1.988, 8.486, 6.957], [1.992, 9.895, 4.962], [3.99, 0.004, 0.99], [3.995, 1.415, 2.979], [6.024, 2.794, 2.975], [5.997, 4.234, 0.996], [3.99, 0.004, 4.97], [3.968, 1.437, 6.953], [5.997, 2.817, 6.956], [6.002, 4.227, 4.962], [3.991, 5.636, 0.993], [3.991, 7.064, 2.975], [5.997, 8.479, 2.976], [6.023, 9.924, 0.994], [3.991, 5.635, 4.966], [3.995, 7.071, 6.957], [6.002, 8.486, 6.957], [5.997, 9.902, 4.967]]}}, "second_layer": {"material": "In0.4375Al0.5625P", "cell": "one special quasirandom structure of 32 atoms", "unstrained_a_by_Vegards_law_A": 5.648, "mean_strain_in_plane_percent": 0.04, "strain_along_growth_axis_percent": -0.23, "mean_tensile_stress_in_plane_GPa": 0.3, "mean_bond_lengths_A": {"Al–P": 2.38, "In–P": 2.533}, "band_gap_eV": {"HSE06": 2.287, "HSE06 with spin–orbit coupling": 2.262}, "HSE06_valleys_above_conduction_edge_eV": {"X": [0.0, 0.0, 0.0], "Δ": [0.11, 0.11, 0.12], "Γ": [0.48], "L": [0.59, 0.59, 0.59, 0.59]}, "splitting_of_top_two_valence_bands_from_its_parents_under_this_strain_eV": 0.003, "small_cells_own_highest_level_above_the_valence_edge_eV": 0.041, "structure_before_relaxing": {"cell_A": [[7.99, 0.0, 0.0], [0.0, 11.3, 0.0], [0.0, 0.0, 7.986]], "symbols": ["In", "P", "In", "P", "Al", "P", "Al", "P", "In", "P", "In", "P", "Al", "P", "In", "P", "In", "P", "Al", "P", "Al", "P", "Al", "P", "Al", "P", "In", "P", "Al", "P", "Al", "P"], "positions_A": [[0.0, 0.0, 0.998], [0.0, 1.412, 2.995], [1.998, 2.825, 2.995], [1.998, 4.238, 0.998], [0.0, 0.0, 4.991], [0.0, 1.412, 6.988], [1.998, 2.825, 6.988], [1.998, 4.238, 4.991], [0.0, 5.65, 0.998], [0.0, 7.062, 2.995], [1.998, 8.475, 2.995], [1.998, 9.888, 0.998], [0.0, 5.65, 4.991], [0.0, 7.062, 6.988], [1.998, 8.475, 6.988], [1.998, 9.888, 4.991], [3.995, 0.0, 0.998], [3.995, 1.412, 2.995], [5.993, 2.825, 2.995], [5.993, 4.238, 0.998], [3.995, 0.0, 4.991], [3.995, 1.412, 6.988], [5.993, 2.825, 6.988], [5.993, 4.238, 4.991], [3.995, 5.65, 0.998], [3.995, 7.062, 2.995], [5.993, 8.475, 2.995], [5.993, 9.888, 0.998], [3.995, 5.65, 4.991], [3.995, 7.062, 6.988], [5.993, 8.475, 6.988], [5.993, 9.888, 4.991]]}, "structure_after_relaxing": {"cell_A": [[7.99, 0.0, 0.0], [0.0, 11.3, 0.0], [0.0, 0.0, 7.97]], "symbols": ["In", "P", "In", "P", "Al", "P", "Al", "P", "In", "P", "In", "P", "Al", "P", "In", "P", "In", "P", "Al", "P", "Al", "P", "Al", "P", "Al", "P", "In", "P", "Al", "P", "Al", "P"], "positions_A": [[-0.037, 0.055, 0.962], [-0.109, 1.441, 3.085], [2.012, 2.851, 3.04], [2.096, 4.212, 0.89], [-0.034, 0.062, 5.014], [-0.001, 1.553, 6.873], [2.012, 2.857, 6.927], [1.996, 4.349, 5.096], [-0.034, 5.593, 0.958], [0.002, 6.946, 3.095], [2.021, 8.446, 3.049], [1.998, 9.888, 1.0], [-0.032, 5.602, 5.012], [-0.107, 7.062, 6.857], [2.02, 8.446, 6.918], [2.003, 10.093, 4.985], [4.031, 0.054, 0.958], [4.106, 1.417, 3.094], [5.978, 2.844, 3.035], [5.894, 4.102, 0.995], [4.023, 0.052, 5.012], [3.995, 1.529, 6.858], [5.977, 2.85, 6.927], [5.992, 4.237, 4.982], [4.029, 5.586, 0.961], [3.997, 6.856, 2.994], [5.972, 8.446, 3.047], [5.992, 9.773, 0.894], [4.026, 5.6, 5.009], [4.108, 6.971, 6.959], [5.976, 8.448, 6.925], [5.981, 9.978, 5.098]]}}, "superlattice_before_relaxing": {"cell_A": [[7.99, 0.0, 0.0], [0.0, 11.3, 0.0], [0.0, 0.0, 31.83]], "symbols": ["Si", "Si", "Ge", "Ge", "Ge", "Ge", "Si", "Ge", "Ge", "Ge", "Ge", "Ge", "Ge", "Ge", "Ge", "Ge", "Ge", "Ge", "Ge", "Ge", "Ge", "Ge", "Ge", "Ge", "Ge", "Ge", "Ge", "Ge", "Ge", "Ge", "Ge", "Ge", "Si", "Si", "Ge", "Ge", "Ge", "Ge", "Si", "Ge", "Ge", "Ge", "Ge", "Ge", "Ge", "Ge", "Ge", "Ge", "Ge", "Ge", "Ge", "Ge", "Ge", "Ge", "Ge", "Ge", "Ge", "Ge", "Ge", "Ge", "Ge", "Ge", "Ge", "Ge", "In", "P", "In", "P", "Al", "P", "Al", "P", "In", "P", "In", "P", "Al", "P", "In", "P", "In", "P", "Al", "P", "Al", "P", "Al", "P", "Al", "P", "In", "P", "Al", "P", "Al", "P", "In", "P", "In", "P", "Al", "P", "Al", "P", "In", "P", "In", "P", "Al", "P", "In", "P", "In", "P", "Al", "P", "Al", "P", "Al", "P", "Al", "P", "In", "P", "Al", "P", "Al", "P"], "positions_A": [[0.004, 0.025, 1.015], [0.001, 1.393, 2.954], [1.967, 2.795, 2.975], [1.994, 4.211, 0.97], [0.004, 0.026, 4.944], [0.027, 1.415, 6.98], [1.993, 2.818, 6.956], [1.989, 4.205, 4.988], [0.005, 5.642, 0.989], [0.005, 7.058, 2.98], [1.993, 8.479, 2.976], [1.966, 9.918, 0.998], [0.005, 5.641, 4.97], [7.99, 7.065, 6.952], [1.988, 8.486, 6.957], [1.992, 9.895, 4.962], [3.99, 0.004, 0.99], [3.995, 1.415, 2.979], [6.024, 2.794, 2.975], [5.997, 4.234, 0.996], [3.99, 0.004, 4.97], [3.968, 1.437, 6.953], [5.997, 2.817, 6.956], [6.002, 4.227, 4.962], [3.991, 5.636, 0.993], [3.991, 7.064, 2.975], [5.997, 8.479, 2.976], [6.023, 9.924, 0.994], [3.991, 5.635, 4.966], [3.995, 7.071, 6.957], [6.002, 8.486, 6.957], [5.997, 9.902, 4.967], [0.004, 0.025, 8.961], [0.001, 1.393, 10.9], [1.967, 2.795, 10.92], [1.994, 4.211, 8.916], [0.004, 0.026, 12.889], [0.027, 1.415, 14.925], [1.993, 2.818, 14.902], [1.989, 4.205, 12.934], [0.005, 5.642, 8.934], [0.005, 7.058, 10.925], [1.993, 8.479, 10.921], [1.966, 9.918, 8.944], [0.005, 5.641, 12.916], [7.99, 7.065, 14.898], [1.988, 8.486, 14.903], [1.992, 9.895, 12.908], [3.99, 0.004, 8.935], [3.995, 1.415, 10.925], [6.024, 2.794, 10.92], [5.997, 4.234, 8.942], [3.99, 0.004, 12.915], [3.968, 1.437, 14.899], [5.997, 2.817, 14.902], [6.002, 4.227, 12.907], [3.991, 5.636, 8.939], [3.991, 7.064, 10.921], [5.997, 8.479, 10.921], [6.023, 9.924, 8.939], [3.991, 5.635, 12.911], [3.995, 7.071, 14.902], [6.002, 8.486, 14.903], [5.997, 9.902, 12.912], [7.953, 0.055, 16.853], [7.881, 1.441, 18.977], [2.012, 2.851, 18.931], [2.096, 4.212, 16.781], [7.957, 0.062, 20.906], [7.989, 1.553, 22.765], [2.012, 2.857, 22.818], [1.996, 4.349, 20.987], [7.957, 5.593, 16.849], [0.002, 6.946, 18.986], [2.021, 8.446, 18.941], [1.998, 9.888, 16.891], [7.958, 5.602, 20.904], [7.883, 7.062, 22.749], [2.02, 8.446, 22.809], [2.003, 10.093, 20.876], [4.031, 0.054, 16.85], [4.106, 1.417, 18.985], [5.978, 2.844, 18.926], [5.894, 4.102, 16.887], [4.023, 0.052, 20.903], [3.995, 1.529, 22.749], [5.977, 2.85, 22.818], [5.992, 4.237, 20.873], [4.029, 5.586, 16.853], [3.997, 6.856, 18.885], [5.972, 8.446, 18.938], [5.992, 9.773, 16.785], [4.026, 5.6, 20.9], [4.108, 6.971, 22.851], [5.976, 8.448, 22.817], [5.981, 9.978, 20.989], [7.953, 0.055, 24.822], [7.881, 1.441, 26.946], [2.012, 2.851, 26.901], [2.096, 4.212, 24.751], [7.957, 0.062, 28.875], [7.989, 1.553, 30.734], [2.012, 2.857, 30.788], [1.996, 4.349, 28.957], [7.957, 5.593, 24.819], [0.002, 6.946, 26.956], [2.021, 8.446, 26.91], [1.998, 9.888, 24.861], [7.958, 5.602, 28.873], [7.883, 7.062, 30.718], [2.02, 8.446, 30.779], [2.003, 10.093, 28.845], [4.031, 0.054, 24.819], [4.106, 1.417, 26.955], [5.978, 2.844, 26.896], [5.894, 4.102, 24.856], [4.023, 0.052, 28.873], [3.995, 1.529, 30.718], [5.977, 2.85, 30.788], [5.992, 4.237, 28.843], [4.029, 5.586, 24.822], [3.997, 6.856, 26.854], [5.972, 8.446, 26.908], [5.992, 9.773, 24.755], [4.026, 5.6, 28.869], [4.108, 6.971, 30.82], [5.976, 8.448, 30.786], [5.981, 9.978, 28.958]]}, "superlattice_after_relaxing": {"cell_A": [[7.99, 0.0, 0.0], [0.0, 11.3, 0.0], [0.0, 0.0, 31.83]], "symbols": ["Si", "Si", "Ge", "Ge", "Ge", "Ge", "Si", "Ge", "Ge", "Ge", "Ge", "Ge", "Ge", "Ge", "Ge", "Ge", "Ge", "Ge", "Ge", "Ge", "Ge", "Ge", "Ge", "Ge", "Ge", "Ge", "Ge", "Ge", "Ge", "Ge", "Ge", "Ge", "Si", "Si", "Ge", "Ge", "Ge", "Ge", "Si", "Ge", "Ge", "Ge", "Ge", "Ge", "Ge", "Ge", "Ge", "Ge", "Ge", "Ge", "Ge", "Ge", "Ge", "Ge", "Ge", "Ge", "Ge", "Ge", "Ge", "Ge", "Ge", "Ge", "Ge", "Ge", "In", "P", "In", "P", "Al", "P", "Al", "P", "In", "P", "In", "P", "Al", "P", "In", "P", "In", "P", "Al", "P", "Al", "P", "Al", "P", "Al", "P", "In", "P", "Al", "P", "Al", "P", "In", "P", "In", "P", "Al", "P", "Al", "P", "In", "P", "In", "P", "Al", "P", "In", "P", "In", "P", "Al", "P", "Al", "P", "Al", "P", "Al", "P", "In", "P", "Al", "P", "Al", "P"], "positions_A": [[-0.023, 0.136, 0.984], [-0.007, 1.539, 2.904], [1.964, 2.942, 2.958], [1.991, 4.285, 0.917], [0.007, 0.158, 4.889], [0.029, 1.555, 6.925], [1.993, 2.957, 6.937], [1.99, 4.338, 4.973], [-0.019, 5.698, 0.962], [-0.002, 7.199, 2.913], [1.994, 8.622, 2.974], [1.954, 10.064, 1.017], [0.009, 5.781, 4.912], [7.991, 7.2, 6.902], [1.99, 8.621, 6.958], [1.993, 10.021, 4.965], [4.021, 0.089, 0.972], [4.001, 1.564, 2.928], [6.026, 2.943, 2.963], [5.998, 4.253, 0.907], [3.988, 0.137, 4.916], [3.967, 1.578, 6.899], [5.998, 2.959, 6.937], [6.001, 4.374, 4.944], [4.013, 5.692, 0.948], [3.997, 7.204, 2.898], [5.997, 8.63, 2.953], [6.04, 9.969, 0.91], [3.986, 5.777, 4.906], [3.995, 7.204, 6.913], [6.001, 8.621, 6.938], [5.997, 10.037, 4.949], [0.004, 0.168, 8.905], [0.003, 1.517, 10.846], [1.964, 2.924, 10.905], [1.993, 4.345, 8.9], [0.009, 0.166, 12.838], [0.04, 1.585, 14.834], [2.016, 2.948, 14.852], [1.996, 4.361, 12.906], [0.005, 5.777, 8.885], [0.005, 7.2, 10.867], [1.992, 8.623, 10.913], [1.966, 10.063, 8.935], [0.009, 5.786, 12.849], [7.986, 7.162, 14.844], [2.027, 8.515, 14.859], [2.002, 10.027, 12.917], [3.993, 0.144, 8.879], [3.995, 1.551, 10.865], [6.029, 2.922, 10.928], [5.999, 4.365, 8.939], [3.99, 0.145, 12.848], [3.957, 1.554, 14.824], [5.976, 2.926, 14.88], [5.997, 4.39, 12.907], [3.993, 5.771, 8.906], [3.993, 7.213, 10.885], [6.001, 8.626, 10.907], [6.027, 10.066, 8.917], [3.989, 5.787, 12.872], [4.007, 7.056, 14.963], [5.969, 8.521, 14.84], [5.992, 10.045, 12.912], [7.98, -0.031, 16.86], [7.881, 1.297, 19.027], [2.006, 2.7, 18.95], [2.082, 4.118, 16.803], [7.955, -0.074, 20.952], [7.988, 1.41, 22.815], [2.009, 2.716, 22.843], [1.995, 4.206, 21.009], [7.963, 5.562, 16.878], [0.003, 6.814, 19.068], [2.015, 8.308, 18.935], [1.999, 9.734, 16.852], [7.957, 5.46, 20.967], [7.882, 6.927, 22.804], [2.017, 8.314, 22.811], [2.002, 9.962, 20.872], [4.005, -0.028, 16.869], [4.102, 1.28, 19.041], [5.979, 2.698, 18.962], [5.905, 4.053, 16.968], [4.022, -0.082, 20.951], [3.993, 1.389, 22.8], [5.978, 2.707, 22.845], [5.991, 4.096, 20.907], [4.016, 5.506, 16.933], [3.992, 6.727, 18.972], [5.974, 8.308, 18.963], [5.991, 9.715, 16.847], [4.025, 5.457, 20.964], [4.107, 6.842, 22.895], [5.976, 8.316, 22.842], [5.979, 9.844, 21.015], [7.956, -0.08, 24.881], [7.881, 1.324, 27.005], [2.015, 2.724, 26.913], [2.093, 4.081, 24.767], [7.962, -0.086, 28.914], [7.988, 1.351, 30.852], [1.997, 2.727, 30.833], [1.997, 4.196, 28.983], [7.956, 5.463, 24.876], [0.002, 6.809, 27.021], [2.023, 8.305, 26.92], [1.997, 9.749, 24.871], [7.961, 5.458, 28.937], [7.895, 6.944, 30.787], [1.987, 8.428, 30.846], [2.003, 9.97, 28.828], [4.028, -0.081, 24.873], [4.108, 1.292, 27.008], [5.977, 2.717, 26.9], [5.894, 3.97, 24.87], [4.022, -0.083, 28.921], [3.996, 1.38, 30.809], [5.993, 2.727, 30.786], [5.993, 4.095, 28.84], [4.027, 5.448, 24.851], [3.996, 6.712, 26.88], [5.969, 8.304, 26.917], [5.992, 9.642, 24.778], [4.023, 5.465, 28.897], [4.087, 6.957, 30.767], [6.0, 8.392, 30.817], [5.986, 9.85, 28.945]]}, "run_times": ["r²SCAN+rVV10 relaxation of a strained layer in VASP, 2 runs (32 atoms): 1,257 to 2,085 s each on 16 vCPUs (AMD EPYC).", "r²SCAN and HSE06 levels of a strained layer in VASP, 2 runs (32 atoms): 938 to 5,006 s each on 16 vCPUs (AMD EPYC).", "r²SCAN levels of a strained layer, without and with spin–orbit coupling, in VASP, 2 runs (32 atoms): 692 to 1,039 s each on 16 vCPUs (AMD EPYC).", "r²SCAN relaxation of the superlattice in VASP (128 atoms): 1,383 s on 60 vCPUs (Intel Xeon)."]}